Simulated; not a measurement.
{"formula": "RbNaFe2Br8", "space_group": "C2/m", "property": "band gap", "method": {"name": "HSE06, without phonons or spin–orbit coupling", "program": "dft", "known_error": "In our tests on 44 magnetic insulators of 3d metals, HSE06 missed the measured gap, mostly an edge of absorption, by 0.7 eV on average, and was usually too wide."}, "notes": ["Whether the gap is direct is judged in the zone of the magnetic cell, which is twice as large as the crystal's primitive cell and folds its bands.", "Excitations within a partly filled d shell can absorb light far below this gap.", "The remaining notes are on the crystal's structure and ground state.", "r²SCAN+U+rVV10 can choose the wrong magnetic order, or give one to a crystal that really has none."], "structure": {"cell": {"a": 10.872, "b": 7.713, "c": 9.928, "beta": 99.39}, "sites": [["Rb", "2a", 0, 0, 0], ["Na", "2c", 0, 0, 0.5], ["Fe", "4i", 0.4051, 0, 0.7213], ["Br", "4i", 0.2673, 0, 0.5145], ["Br", "4i", 0.317, 0, 0.922], ["Br", "8j", 0.0363, 0.2538, 0.7249]], "relaxed_in": "r²SCAN+U+rVV10 (U = 2.5 eV on Fe)", "starting_structure": "a calculated one from the Alexandria database"}, "values": {"band_gap_eV": 2.99, "gap_type": "indirect", "least_direct_gap_eV": 3.05, "sizes_of_the_largest_moments_within_atomic_spheres_μB": {"Fe": 3.93, "Br": 0.14}}, "ground_state": {"method": "r²SCAN+U+rVV10", "program": "dft", "energy_above_hull_meV_per_atom": 34, "band_gap_eV": 2.21, "magnetic_order": "antiferromagnetic"}, "run_times": {"this_property": ["HSE06 single point with band energies (24 atoms, 12 k-points, bands at 7 k-points, spin-polarised): 2.0 min on 32 vCPUs (Intel Xeon)."]}}